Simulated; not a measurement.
{"title": "Br* + H* → HBr(g), at the two atoms of one dimer (Ge–Br and Sn–H) on Ge(001)-2×1", "sort": "recombinative desorption", "process": "epitaxy on Ge from the vapour, or its doping, pretreatment or contamination", "equation": "Br* + H* → HBr(g)", "surface": "Ge(001)-2×1: rows of dimers, eight to a cell. It is clean but for the reacting site. The site is the two atoms of one dimer (Ge and Sn), of which the first bears Br and the second H. In the equation, * marks a group on the surface.", "series": [{"series": "recombinative desorption, as the reaction changes (crystal: Ge; face: (001)-2×1; cover of the other sites: none; site: the two atoms of one dimer; site's atoms: Ge and Sn)", "what_changes": "the reaction", "here": "Br* + H* → HBr(g), at the two atoms of one dimer (Ge–Br and Sn–H)"}, {"series": "recombinative desorption, as the site's atoms change (reaction: Br* + H* → HBr(g); crystal: Ge; face: (001)-2×1; cover of the other sites: none; site: the two atoms of one dimer)", "what_changes": "the site's atoms", "here": "at the two atoms of one dimer (Ge–Br and Sn–H)"}, {"series": "recombinative desorption, as the face changes (reaction: Br* + H* → HBr(g); crystal: Ge; cover of the other sites: none; site's atoms: Ge and Sn)", "what_changes": "the face", "here": "(001)-2×1, at the two atoms of one dimer (Ge–Br and Sn–H)"}, {"series": "recombinative desorption, as the cover of the other sites changes (reaction: Br* + H* → HBr(g); crystal: Ge; face: (001)-2×1; at the two atoms of one dimer (Ge–Br and Sn–H))", "what_changes": "the cover of the other sites", "here": "none"}, {"series": "recombinative desorption, as the site changes (reaction: Br* + H* → HBr(g); crystal: Ge; face: (001)-2×1; cover of the other sites: none; site's atoms: Ge and Sn)", "what_changes": "the site", "here": "at the two atoms of one dimer (Ge–Br and Sn–H)"}], "method": {"slab": "The slab has 7 atomic layers, and was built at the bulk's r²SCAN+rVV10 lattice constants. Its lowest two layers are held, as is the underside's ending of H. The top's reconstruction and cover were chosen, and weren't tested against others. For this record DFT relaxed all but the 64 held atoms of the slab's 146 (SnGe₁₁₁H₃₃Br), in a periodic cell of 16.00 by 16.00 Å at 90° (2.56 nm²) that is 25 Å high.", "dft": "Plane-wave PAW DFT in our DFT code, with a cutoff of 510 eV (around which the plane waves fade out), the single k-point (0.25, 0.25), Gaussian smearing of 0.02 eV and a dipole correction. Each gas is one molecule in a box, at the same cutoff. Structures were converged on r²SCAN+rVV10's own forces, to 0.03 eV/Å unless a doubt says otherwise, by our optimiser, in which a learned potential only chooses the next point. Each energy is then a single point with a search for lower electronic states, magnetic ones included. The values in HSE06-D3(BJ), rev-vdW-DF2 and RPBE are such single points on r²SCAN+rVV10's structures, and not those methods' own minima or saddles. RPBE has no dispersion term, so can put a state that dispersion binds, as it does a large adsorbed molecule, far too high.", "search": "Paths were searched with the potential PET-MAD (PET-MAD-S 1.6, learned from r²SCAN without spin), with D3(BJ) added. From 3 choices of reacting atoms it relaxed 189 poses with the bonds half made, tried to climb from 3 of them to saddles, and drove the bonds from 20 other starts, and found 23 paths, repeats included. 3 of the lowest paths were then tried in DFT. The record gives one that runs downhill from the gas if there is one, and otherwise the lowest, preferring those without side reactions. Each saddle has a negative curvature in DFT, and was followed down on both sides. A lower path, or another reaction altogether, may exist.", "zero_point_terms": "They are harmonic, from the vibrations of 8 atoms at and around the reacting bonds, with all the others held. Each is for r²SCAN+rVV10's own states, and needn't suit a method whose value is between others.", "warnings": "The optimiser's points go through the program's interface for dynamics, which can warn of a trajectory's energy whenever the search jumps to an unrelated structure. A real change of electronic state at a given structure shows against its single point, and is then listed as a doubt."}, "known_errors": ["This sort of step missed our check against measurements. Against 6 measured barriers to the desorption of H₂ from Si, Ge and diamond, and of HCl and HBr from Ge, with zero-point terms added and the lowest of our mechanisms for each, r²SCAN+rVV10 was off by 0.33 eV on average (15% of their mean size), and too high in 4. On the same structures the error was 0.34 eV (15%) in HSE06-D3(BJ), 0.43 eV (19%) in rev-vdW-DF2, 0.49 eV (21%) in RPBE. Of 8 differences over 0.3 eV between those cases, r²SCAN+rVV10 had the right sign in 8, and was off by 0.63 eV (39%) on average. Most of the references rest on desorption peaks with an assumed prefactor, and are uncertain by about 15%. The largest misses, on diamond, are each for one mechanism. ", "In 94 random steps of this kind, a second search with two to four times the tries found a path more than 0.1 eV lower, or one with no barrier, in 6, where barriers averaged 1.0 eV. Six slower ones hadn't ended, and neither search can find a mechanism that wasn't among its routes.", "On our structures, mostly of non-metals, VASP's single points repeated 133 of r²SCAN+rVV10's barriers to 0.008 eV on average (1% of their mean size), and 159 reaction energies to 0.012 eV (1%). A finer k-mesh moved such values by under 0.01 eV on average (under 1%), and by 0.17 eV at most.", "Energies are electronic ones, extrapolated to no smearing, with no zero-point, thermal or entropy terms and no spin–orbit coupling. They hold for this slab and coverage, and the slab's size wasn't varied for this case."], "reacting_bonds": {"site_and_mechanism": "the two groups join and leave", "bonds_to_form": ["Br146–H145"], "bonds_to_break": ["Sn12–H145"], "bonds_free_to_break_or_stay": ["Ge11–Br146"]}, "outcome": "One saddle was found on the path. The path's largest rise is from the surface before the step to the products apart.", "values": [{"quantity": "barrier", "definition": "The energy of the saddle less that of the surface before the step.", "eV": {"r²SCAN+rVV10": 1.41, "HSE06-D3(BJ)": 1.46, "rev-vdW-DF2": 1.17, "RPBE": 1.19}, "agreement": "The slab's 3 methods with dispersion span 0.29 eV, or 21% of r²SCAN+rVV10's value.", "zero_point_term_to_add_eV": {"r²SCAN+rVV10": -0.06}}, {"quantity": "reverse barrier", "definition": "The energy of the saddle less that of the path's end.", "eV": {"r²SCAN+rVV10": 0.03, "HSE06-D3(BJ)": 0.11, "rev-vdW-DF2": 0.06, "RPBE": 0.1}, "agreement": "The slab's 3 methods with dispersion span 0.08 eV.", "zero_point_term_to_add_eV": {"r²SCAN+rVV10": -0.04}}, {"quantity": "largest rise", "definition": "Each method's own largest rise from one state to a later one, between the reactants and the products, among the states that it calculated. In r²SCAN+rVV10 it's from the surface before the step to the products apart.", "eV": {"r²SCAN+rVV10": 1.75, "HSE06-D3(BJ)": 1.77, "rev-vdW-DF2": 1.41, "RPBE": 1.19}, "agreement": "The slab's 3 methods with dispersion span 0.36 eV, or 21% of r²SCAN+rVV10's value.", "zero_point_term_to_add_eV": {"r²SCAN+rVV10": -0.04}}, {"quantity": "reaction energy", "definition": "The energy of the products apart less that of the surface before the step. It's negative where the step releases energy. The surface after is the lowest of 3 relaxed forms.", "eV": {"r²SCAN+rVV10": 1.75, "HSE06-D3(BJ)": 1.77, "rev-vdW-DF2": 1.41, "RPBE": 1.06}, "agreement": "The slab's 3 methods with dispersion agree on the sign, and span 0.36 eV, or 21% of r²SCAN+rVV10's value. RPBE, without dispersion, has the same sign as r²SCAN+rVV10.", "zero_point_term_to_add_eV": {"r²SCAN+rVV10": -0.04}}, {"quantity": "reaction energy before anything leaves", "definition": "The energy of the path's end less that of the surface before the step.", "eV": {"r²SCAN+rVV10": 1.38, "HSE06-D3(BJ)": 1.35, "rev-vdW-DF2": 1.11, "RPBE": 1.09}, "agreement": "The slab's 3 methods with dispersion agree on the sign, and span 0.27 eV, or 20% of r²SCAN+rVV10's value. RPBE, without dispersion, has the same sign as r²SCAN+rVV10.", "zero_point_term_to_add_eV": {"r²SCAN+rVV10": -0.01}}, {"quantity": "desorption energy of what leaves", "definition": "The energy of the products apart less that of the path's end. It includes the surface's relaxation afterwards, and no barrier to it was searched for.", "eV": {"r²SCAN+rVV10": 0.38, "HSE06-D3(BJ)": 0.41, "rev-vdW-DF2": 0.3, "RPBE": -0.03}, "agreement": "The slab's 3 methods with dispersion agree on the sign, and span 0.11 eV, or 29% of r²SCAN+rVV10's value.", "zero_point_term_to_add_eV": {"r²SCAN+rVV10": -0.03}}], "rate_constants": {"about": "log₁₀ of rates in s⁻¹ over one saddle at one site, by harmonic transition-state theory. Each takes its method's energies, and r²SCAN+rVV10's quantum vibrations of the atoms that the zero-point terms cover, with those under 50 cm⁻¹ raised to that. The spread is that of the methods with dispersion. It isn't the whole error, since tunnelling, other paths, anharmonic motion and the other atoms' entropy are left out. None is given where a barrier is too low for the theory, or from a molecule that the method binds by under 3kT. They haven't been checked against measurements, and aren't rates of growth or etching.", "tables": [{"of": "From the surface before the step over the saddle. The products lie above this saddle, so the whole step can be far slower.", "rates": [{"celsius": 300, "log10_per_second": {"r²SCAN+rVV10": 0.8, "HSE06-D3(BJ)": 0.4, "rev-vdW-DF2": 2.9, "RPBE": 2.7}, "spread_in_decades": 2.5}, {"celsius": 400, "log10_per_second": {"r²SCAN+rVV10": 2.6, "HSE06-D3(BJ)": 2.2, "rev-vdW-DF2": 4.4, "RPBE": 4.2}, "spread_in_decades": 2.2}, {"celsius": 500, "log10_per_second": {"r²SCAN+rVV10": 3.9, "HSE06-D3(BJ)": 3.6, "rev-vdW-DF2": 5.5, "RPBE": 5.4}, "spread_in_decades": 1.9}]}, {"of": "Backwards from the path's end over the saddle. The molecule can desorb instead, so this doesn't rank gases by how readily they react.", "rates": [{"celsius": 300, "log10_per_second": {"r²SCAN+rVV10": null, "HSE06-D3(BJ)": 10.9, "rev-vdW-DF2": null, "RPBE": null}}, {"celsius": 400, "log10_per_second": {"r²SCAN+rVV10": null, "HSE06-D3(BJ)": 10.9, "rev-vdW-DF2": null, "RPBE": null}}, {"celsius": 500, "log10_per_second": {"r²SCAN+rVV10": null, "HSE06-D3(BJ)": 10.9, "rev-vdW-DF2": null, "RPBE": null}}]}]}, "states": {"about": "All of these are r²SCAN+rVV10's, unless a key names another method. An atom's number is its place in the cell, and a bonded neighbour is any atom within about 1.3 times the sum of the covalent radii, which at a saddle can be a mere contact. Energies count from the surface before the step, with any arriving gas far away. An imaginary wavenumber is from DFT's curvature along a direction that the optimiser's model gave, so its size is a lower limit. Stiff vibrations are the harmonic ones above 1300 cm⁻¹, of the atoms around the reacting bonds alone. Bader's charges are left out where their basins were doubtful, and on a slab with covalent bonds between like atoms, where their signs can mislead. Löwdin's are on another scale, and are too positive by the electrons that their orbitals miss, as their mean shows. A slab's gap and edges are those of the whole thin slab at its k-points, surface states and underside included, so they aren't the material's own. Those points omit Γ, so they can overstate even the slab's gap, and serve only to compare states. Where a molecule has no bound empty level, its LUMO is a state of its box. The dipole is the whole cell's, and is positive where its positive end is on top.", "in_order": [{"state": "the surface before the step", "is": "a minimum", "energy_eV": 0.0, "lengths_Å": {"Br146–H145": 4.39, "Sn12–H145": 1.72, "Ge11–Br146": 2.35}, "stiff_vibrations_per_cm": [1862], "bonded_neighbours_Å": {"Ge11": "Br146 2.35, Ge27 2.46, Ge23 2.46, Sn12 2.68", "Sn12": "H145 1.72, Ge24 2.63, Ge28 2.63, Ge11 2.68", "H145": "Sn12 1.72", "Br146": "Ge11 2.35"}, "loewdin_charges_e": {"Ge11": 0.17, "Sn12": 0.36, "H145": -0.07, "Br146": -0.22, "mean of all atoms": 0.03}, "gap_eV": {"r²SCAN+rVV10": 0.76, "HSE06-D3(BJ)": 1.11}, "band_edges_from_the_vacuum_eV": {"r²SCAN+rVV10": {"highest_filled": -5.24, "lowest_empty": -4.49}, "HSE06-D3(BJ)": {"highest_filled": -5.35, "lowest_empty": -4.24}}, "dipole_e_Å": -0.25}, {"state": "the path's start", "is": "a minimum", "energy_eV": 0.0, "lengths_Å": {"Br146–H145": 4.38, "Sn12–H145": 1.72, "Ge11–Br146": 2.35}}, {"state": "the saddle", "is": "a saddle", "energy_eV": 1.41, "lengths_Å": {"Br146–H145": 1.58, "Sn12–H145": 2.21, "Ge11–Br146": 2.72}, "angles_deg": {"Sn12–H145–Br146": 141, "Ge11–Br146–H145": 72}, "imaginary_wavenumber_per_cm": 90, "bonded_neighbours_Å": {"Ge11": "Ge23 2.44, Ge27 2.45, Br146 2.72, Sn12 2.72", "Sn12": "Ge28 2.68, Ge24 2.68, Ge11 2.72", "H145": "Br146 1.58", "Br146": "H145 1.58, Ge11 2.72"}, "loewdin_charges_e": {"Ge11": 0.12, "Sn12": 0.07, "H145": 0.12, "Br146": -0.03, "mean of all atoms": 0.03}, "gap_eV": {"r²SCAN+rVV10": 0.77, "HSE06-D3(BJ)": 1.12}, "dipole_e_Å": -0.04}, {"state": "the path's end", "is": "a minimum", "energy_eV": 1.38, "lengths_Å": {"Br146–H145": 1.43, "Sn12–H145": 3.44, "Ge11–Br146": 2.9}, "stiff_vibrations_per_cm": [2536], "bonded_neighbours_Å": {"Ge11": "Ge23 2.45, Ge27 2.45, Sn12 2.76, Br146 2.90", "Sn12": "Ge28 2.72, Ge24 2.72, Ge11 2.76", "H145": "Br146 1.43", "Br146": "H145 1.43, Ge11 2.90"}, "loewdin_charges_e": {"Ge11": 0.11, "Sn12": 0.03, "H145": 0.22, "Br146": 0.05, "mean of all atoms": 0.03}, "gap_eV": {"r²SCAN+rVV10": 0.75, "HSE06-D3(BJ)": 1.1}, "dipole_e_Å": 0.19}, {"state": "the surface after the step", "is": "a minimum", "bonded_neighbours_Å": {"Ge11": "Ge27 2.43, Ge23 2.43, Sn12 2.74", "Sn12": "Ge24 2.72, Ge28 2.72, Ge11 2.74"}, "loewdin_charges_e": {"Ge11": 0.14, "Sn12": 0.09, "mean of all atoms": 0.03}, "gap_eV": {"r²SCAN+rVV10": 0.74, "HSE06-D3(BJ)": 1.08}, "band_edges_from_the_vacuum_eV": {"r²SCAN+rVV10": {"highest_filled": -5.12, "lowest_empty": -4.38}, "HSE06-D3(BJ)": {"highest_filled": -5.21, "lowest_empty": -4.13}}, "dipole_e_Å": -0.07}, {"state": "the leaving gas", "is": "a molecule of HBr", "lengths_Å": {"Br146–H145": 1.42}, "stiff_vibrations_per_cm": [2638], "bonded_neighbours_Å": {"H145": "Br146 1.42", "Br146": "H145 1.42"}, "loewdin_charges_e": {"H145": 0.22, "Br146": -0.14, "mean of all atoms": 0.04}, "homo_lumo_gap_eV": {"r²SCAN+rVV10": 6.8, "HSE06-D3(BJ)": 7.31}}]}, "structures": {"about": "Positions in Å of the reacting groups and the atoms that hold them, with the vacuum along +z. The slab is periodic in its plane, so two bonded atoms may be printed a cell apart. The minima and saddles are r²SCAN+rVV10's.", "the path's start": "Ge11 8.52 8.00 15.26; Sn12 11.18 8.00 15.54; Ge23 8.09 5.87 14.11; Ge24 11.93 5.96 14.07; Ge27 8.08 10.13 14.11; Ge28 11.93 10.05 14.07; H145 11.83 8.00 17.14; Br146 7.46 8.00 17.36", "the saddle": "Ge11 8.75 8.00 15.05; Sn12 11.36 8.00 15.83; Ge23 8.06 5.85 14.11; Ge24 11.93 6.03 14.11; Ge27 8.06 10.15 14.11; Ge28 11.94 9.97 14.11; H145 9.89 8.00 17.49; Br146 8.33 8.00 17.73", "the path's end": "Ge11 8.82 8.00 15.03; Sn12 11.41 8.00 15.99; Ge23 8.08 5.86 14.10; Ge24 11.92 6.08 14.13; Ge27 8.08 10.14 14.10; Ge28 11.92 9.92 14.13; H145 8.76 8.01 18.18; Br146 7.46 7.99 17.59"}, "run_times": ["relaxations with the learned potential PET-MAD and D3(BJ) (146 atoms): 39 s on 8 vCPUs (AMD EPYC).", "r²SCAN+rVV10 relaxation in our DFT code, with the learned potential PET-MAD choosing the steps, 6 runs (144 to 146 atoms): 82 to 210 s each on 16 vCPUs (AMD EPYC, Intel Xeon).", "r²SCAN+rVV10 single point in our DFT code, with a search for lower electronic states, 10 runs (144 to 146 atoms): 205 to 932 s each on 16 vCPUs (AMD EPYC, AMD EPYC 9755, Intel Xeon).", "search for the step's paths with the learned potential PET-MAD and D3(BJ) (146 atoms): 1,105 s on 16 vCPUs (Intel Xeon).", "r²SCAN+rVV10 search for saddles and their ends in our DFT code, with the learned potential PET-MAD choosing the steps (146 atoms): 2,321 s on 16 vCPUs (Intel Xeon).", "r²SCAN+rVV10 relaxation of a molecule in our DFT code, with the learned potential PET-MAD choosing the steps (2 atoms): 14 s on 8 vCPUs (AMD EPYC).", "r²SCAN+rVV10 single point of a molecule in our DFT code, with a search for lower electronic states (2 atoms): 25 s on 8 vCPUs (AMD EPYC 9755).", "rev-vdW-DF2 single point of a molecule in our DFT code, with a search for lower electronic states (2 atoms): 19 s on 8 vCPUs (AMD EPYC 9755).", "RPBE single point of a molecule in our DFT code, with a search for lower electronic states (2 atoms): 7 s on 8 vCPUs (AMD EPYC 9755).", "HSE06-D3(BJ) single point of a molecule in our DFT code, with a search for lower electronic states (2 atoms): 16 s on 8 vCPUs (AMD EPYC 9755).", "rev-vdW-DF2 single point in our DFT code, with a search for lower electronic states (146 atoms): 339 s on 16 vCPUs (Intel Xeon).", "RPBE single point in our DFT code, with a search for lower electronic states (146 atoms): 146 s on 16 vCPUs (AMD EPYC).", "HSE06-D3(BJ) single point in our DFT code, with a search for lower electronic states (146 atoms): 38 s on one H100.", "rev-vdW-DF2 single points on 3 structures in our DFT code, with a search for lower electronic states (146 atoms): 679 s on 16 vCPUs (Intel Xeon).", "RPBE single points on 3 structures in our DFT code, with a search for lower electronic states (146 atoms): 1,307 s on 16 vCPUs (Intel Xeon).", "HSE06-D3(BJ) single points on 3 structures in our DFT code, with a search for lower electronic states (146 atoms): 111 s on one H100.", "r²SCAN+rVV10 force constants by finite differences in our DFT code, 4 runs (144 to 146 atoms): 1,605 to 2,706 s each on 16 vCPUs (AMD EPYC, AMD EPYC 9755, Intel Xeon).", "r²SCAN+rVV10 force constants by finite differences in our DFT code (2 atoms): 35 s on 8 vCPUs (AMD EPYC 9755)."]}